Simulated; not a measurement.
{"material": "amorphous SiO₂/largely crystalline HfO₂ with an oxide layer of 75% Ce and 25% Ta", "family": "dipole layers between amorphous silica and largely crystalline hafnia", "design": {"dopant": "Ce", "codopant": "Ta", "share": 25}, "added_cations_1e14_per_cm2": {"Ce": 5.44, "Ta": 1.81}, "method": "Learned potentials made this structure. NEP89 quenched the two films, and PET-MAD relaxed them, and then, with every mass set to 25 u, melted the middle of the stack at 5000 K, held it at 3200 K for 4.5 ps, cooled it to 1400 K in 9 ps and then to 100 K, and relaxed it. r²SCAN at 500 eV (PAW, Γ point, dipole correction) then relaxed it for up to 12 steps, towards 0.12 eV/Å. Atoms tagged 0 stayed where the potentials put them, and those tagged 2 moved as one body. The undoped stacks' and crystalline oxides' values were calculated beforehand in the DFT code, with the same PAW files. A threshold shift is the vacuum step of a blank, which is the same stack with a layer of HfO₂, less this stack's.", "check_against_measurements": "This method missed its check: for six elements, differences between mean shifts were 0.32 V off, where 0.25 was allowed and predicting no change gives 0.44. That supports a large change's direction, and not its size. The other quantities are unchecked. No measured shift was compared for Ce.", "limits": "There is no silicon channel, gate metal or fixed charge, and the layer was put at the interface by hand. The potentials have no explicit long-range electrostatics. PET-MAD's energies favour large dipoles more than r²SCAN's do, so it probably exaggerates differences between layers. The slab's free faces can set its gap. The melt's height is fixed by an assumed volume for each oxide, which the added thickness mostly repeats.", "note": "This is one small glass. Its step scatters from glass to glass by 0.6 to 1.2 V, depending on the layer, so only the mean of many is a prediction. A state's shares are as the DFT code divides it among the atoms, and another division would give other shares.", "zero_of_the_shifts": "The blank only adds HfO₂ to HfO₂, which should shift nothing, yet its vacuum step lies 0.26 ± 0.05 V from that of the stack with no layer, for an unknown cause. So the zero of these shifts is unsure by about that much, and those from the blank were mostly more negative than the measured ones.", "threshold_shift_of_all_cells_V": {"mean": -0.373, "standard_error": 0.055, "cells": 120, "mean_from_the_stack_with_no_layer": -0.098}, "r2SCAN": {"vacuum_step_hafnia_less_silica_eV": -0.866, "slab_gap_eV": 1.233, "highest_filled_state_shares": {"Si": 0.0, "O": 0.95, "Hf": 0.05, "Ce": 0.0, "Ta": 0.0}, "lowest_empty_state_shares": {"Si": 0.0, "O": 0.03, "Hf": 0.0, "Ce": 0.97, "Ta": 0.0}, "threshold_shift_V": -0.966, "largest_force_left_eV_per_angstrom": 0.085, "dopants": {"Ce": {"effective_coordination_number": 4.99, "oxygen_bond_angstrom": 2.231, "share_of_its_oxygens_on_Si": 0.38, "share_of_its_oxygens_on_Hf": 0.42}, "Ta": {"effective_coordination_number": 4.44, "oxygen_bond_angstrom": 1.899, "share_of_its_oxygens_on_Si": 0.2, "share_of_its_oxygens_on_Hf": 0.4}}, "Si_O_Si_bridges": 42, "oxygens_on_one_Si": 12, "O_O_bonds": 0}, "structure_from_the_learned_potentials": {"cell_angstrom": [10.5, 10.5, 30.0], "elements": "Si O O O O Si O Si O O O O O O O O Si O O O O Si Si O Si Si Si Si O O O O O O O O O Si O O O Si Si O O O Si O Si Si Si Si O O Si O O O O O O O Si Si O O Si Si O Si O O Hf O O O Hf O O Hf O Hf Hf Hf O O O Hf Hf Hf O O O O O O O O O O O Hf O Hf Hf O O O Hf Hf O Hf O Hf O O O O O Hf Hf O O O O O Hf O O O O Hf Hf O Hf O O O O O O O Hf Hf Ce O O O O Ce Ce O Ce O Ce O Ta O O O Ta Ce O O O O O O O", "tags": "1111100110011010000000000111011101111111110010011001101101101011000000012121111111212112121212121221222211211111112122222122211122122111222212221111111111111111111111111", "positions_angstrom": [[1.59, 9.484, 11.555], [5.84, 3.913, 11.202], [9.586, 1.067, 14.721], [2.193, 8.011, 11.202], [4.092, 10.5, 10.567], [8.188, 0.898, 6.986], [1.486, 5.811, 5.338], [4.219, 10.262, 12.193], [1.61, 5.825, 9.857], [5.612, 6.841, 7.334], [10.018, 4.666, 8.597], [8.45, 3.398, 10.467], [0.594, 3.611, 11.201], [2.063, 1.444, 7.958], [8.91, 9.316, 10.398], [3.98, 1.221, 6.009], [5.26, 0.381, 6.58], [0.76, 6.857, 7.653], [5.217, 0.581, 8.18], [10.128, 4.132, 6.09], [8.543, 2.496, 7.313], [6.962, 6.324, 8.133], [1.515, 7.2, 6.247], [6.756, 0.891, 6.174], [4.861, 9.972, 9.288], [2.393, 6.438, 11.106], [9.883, 2.615, 10.756], [1.718, 3.982, 12.302], [9.312, 0.175, 6.012], [3.243, 3.592, 11.786], [7.878, 5.268, 12.189], [1.789, 5.638, 12.408], [3.102, 7.544, 6.46], [0.191, 9.194, 12.353], [2.964, 4.546, 15.689], [2.607, 10.213, 12.574], [6.278, 9.398, 9.878], [3.289, 7.618, 16.558], [1.413, 10.335, 10.198], [10.383, 1.758, 9.445], [6.9, 5.52, 9.583], [8.818, 1.218, 13.3], [1.259, 4.335, 6.051], [4.125, 8.691, 8.595], [3.974, 6.011, 10.996], [7.865, 5.227, 7.267], [2.407, 1.551, 6.327], [8.52, 7.688, 12.285], [8.399, 6.404, 13.252], [0.943, 5.465, 8.474], [9.067, 4.085, 7.346], [7.754, 9.17, 9.28], [1.448, 3.273, 13.719], [0.387, 9.993, 7.877], [9.083, 9.144, 11.989], [0.772, 0.608, 18.742], [1.448, 0.438, 5.631], [9.75, 1.613, 12.014], [3.603, 1.613, 14.943], [7.754, 7.709, 8.565], [8.289, 10.225, 12.875], [8.077, 10.421, 8.332], [7.328, 4.542, 10.837], [4.496, 4.652, 11.771], [0.643, 8.482, 5.694], [5.111, 9.277, 6.255], [0.287, 9.986, 6.253], [4.492, 8.036, 7.138], [2.027, 2.975, 5.594], [0.948, 0.635, 8.878], [1.867, 4.512, 7.554], [5.921, 2.738, 20.748], [8.375, 9.722, 23.124], [4.561, 6.589, 16.62], [4.494, 9.715, 24.61], [3.432, 4.765, 18.841], [10.024, 0.925, 20.483], [0.632, 6.212, 20.767], [5.907, 6.137, 20.618], [1.993, 6.289, 19.24], [8.628, 9.788, 20.955], [7.363, 9.707, 19.29], [0.54, 0.961, 24.221], [4.816, 7.942, 20.545], [7.26, 0.973, 22.841], [0.829, 4.576, 18.861], [8.635, 7.986, 19.152], [5.791, 0.968, 24.235], [7.41, 6.29, 19.204], [3.132, 6.206, 23.13], [3.391, 9.723, 21.024], [1.685, 9.708, 24.648], [8.626, 6.202, 20.964], [4.494, 6.21, 24.612], [5.867, 3.906, 15.682], [1.686, 6.206, 24.649], [0.918, 9.486, 16.009], [6.939, 6.222, 24.662], [1.689, 2.707, 24.648], [1.938, 6.84, 17.062], [4.544, 4.466, 22.647], [0.542, 7.959, 24.226], [4.54, 0.963, 22.649], [0.541, 4.459, 24.224], [4.622, 4.567, 17.016], [6.148, 8.039, 18.984], [4.497, 2.718, 24.604], [8.6, 2.689, 20.98], [7.343, 2.725, 19.35], [10.031, 7.977, 20.568], [6.186, 1.174, 15.722], [4.745, 0.973, 20.516], [7.714, 9.633, 17.213], [9.998, 4.469, 20.477], [9.787, 0.973, 22.637], [3.459, 9.167, 17.066], [9.791, 7.967, 22.642], [4.544, 7.958, 22.652], [9.744, 9.722, 24.595], [5.791, 4.468, 24.237], [8.377, 6.222, 23.13], [4.869, 5.091, 13.278], [7.262, 7.97, 22.844], [6.94, 2.72, 24.657], [6.937, 9.72, 24.654], [0.692, 9.741, 20.87], [4.681, 4.478, 20.483], [6.093, 0.994, 18.831], [2.013, 0.958, 22.833], [9.745, 6.216, 24.603], [5.976, 4.319, 18.678], [8.375, 2.723, 23.126], [3.13, 9.709, 23.131], [3.436, 0.71, 18.957], [2.13, 9.603, 19.387], [3.357, 6.126, 21.004], [9.789, 4.47, 22.641], [2.018, 7.957, 22.84], [7.262, 4.475, 22.846], [2.014, 4.458, 22.835], [0.592, 2.659, 20.541], [9.748, 2.718, 24.597], [5.793, 7.966, 24.239], [3.13, 2.71, 23.126], [4.984, 7.25, 13.977], [5.067, 0.959, 12.805], [9.178, 8.508, 15.386], [8.51, 4.44, 19.069], [5.896, 9.774, 20.758], [5.687, 2.579, 14.062], [0.64, 7.548, 15.099], [2.978, 7.711, 14.9], [9.953, 0.23, 16.602], [5.797, 8.714, 15.434], [2.034, 2.686, 18.811], [7.675, 2.328, 13.413], [7.47, 8.082, 16.09], [7.233, 6.803, 14.341], [8.65, 1.064, 18.931], [0.843, 8.041, 19.012], [2.302, 2.858, 15.4], [4.734, 0.454, 16.786], [3.358, 7.89, 19.209], [3.401, 2.735, 20.848], [7.527, 6.58, 17.149], [3.66, 2.674, 17.244], [4.818, 8.788, 12.571], [1.019, 2.26, 16.625], [9.804, 6.173, 14.026]]}, "structure_after_r2SCAN": {"cell_angstrom": [10.5, 10.5, 30.0], "elements": "Si O O O O Si O Si O O O O O O O O Si O O O O Si Si O Si Si Si Si O O O O O O O O O Si O O O Si Si O O O Si O Si Si Si Si O O Si O O O O O O O Si Si O O Si Si O Si O O Hf O O O Hf O O Hf O Hf Hf Hf O O O Hf Hf Hf O O O O O O O O O O O Hf O Hf Hf O O O Hf Hf O Hf O Hf O O O O O Hf Hf O O O O O Hf O O O O Hf Hf O Hf O O O O O O O Hf Hf Ce O O O O Ce Ce O Ce O Ce O Ta O O O Ta Ce O O O O O O O", "tags": "1111100110011010000000000111011101111111110010011001101101101011000000012121111111212112121212121221222211211111112122222122211122122111222212221111111111111111111111111", "positions_angstrom": [[1.489, 9.488, 11.575], [5.668, 3.876, 11.072], [9.426, 0.973, 14.634], [2.047, 7.985, 11.264], [4.044, 10.506, 10.534], [8.188, 0.898, 6.986], [1.486, 5.811, 5.338], [4.135, 10.247, 12.153], [1.654, 5.795, 9.846], [5.612, 6.841, 7.334], [10.018, 4.666, 8.597], [8.3, 3.341, 10.374], [0.384, 3.636, 11.147], [2.063, 1.444, 7.958], [8.892, 9.255, 10.395], [3.98, 1.221, 6.009], [5.26, 0.381, 6.58], [0.76, 6.857, 7.653], [5.217, 0.581, 8.18], [10.128, 4.132, 6.09], [8.543, 2.496, 7.313], [6.962, 6.324, 8.133], [1.515, 7.2, 6.247], [6.756, 0.891, 6.174], [4.861, 9.972, 9.288], [2.276, 6.418, 11.171], [9.741, 2.576, 10.686], [1.53, 3.94, 12.235], [9.312, 0.175, 6.012], [3.037, 3.576, 11.65], [7.694, 5.214, 12.122], [1.597, 5.592, 12.416], [3.102, 7.544, 6.46], [0.093, 9.246, 12.389], [2.662, 4.427, 15.56], [2.535, 10.213, 12.56], [6.273, 9.403, 9.886], [2.97, 7.497, 16.448], [1.366, 10.326, 10.207], [10.342, 1.742, 9.404], [6.818, 5.516, 9.554], [8.651, 1.173, 13.217], [1.259, 4.335, 6.051], [4.125, 8.691, 8.595], [3.882, 6.046, 11.226], [7.865, 5.227, 7.267], [2.407, 1.551, 6.327], [8.541, 7.611, 12.308], [8.202, 6.317, 13.211], [0.943, 5.465, 8.474], [9.067, 4.085, 7.346], [7.743, 9.168, 9.271], [1.253, 3.144, 13.601], [0.387, 9.993, 7.877], [9.003, 9.1, 11.987], [0.266, 0.469, 18.609], [1.448, 0.438, 5.631], [9.589, 1.562, 11.933], [3.327, 1.488, 14.862], [7.754, 7.709, 8.565], [8.122, 10.17, 12.804], [8.077, 10.421, 8.332], [7.178, 4.479, 10.767], [4.353, 4.54, 11.766], [0.643, 8.482, 5.694], [5.111, 9.277, 6.255], [0.287, 9.986, 6.253], [4.492, 8.036, 7.138], [2.027, 2.975, 5.594], [0.948, 0.635, 8.878], [1.867, 4.512, 7.554], [5.426, 2.594, 20.641], [7.86, 9.584, 23.014], [4.212, 6.456, 16.566], [3.979, 9.577, 24.5], [2.976, 4.627, 18.739], [9.519, 0.79, 20.385], [0.15, 6.075, 20.676], [5.418, 6.02, 20.542], [1.536, 6.151, 19.168], [8.131, 9.665, 20.841], [6.877, 9.555, 19.192], [0.025, 0.823, 24.111], [4.333, 7.819, 20.445], [6.745, 0.835, 22.731], [0.37, 4.455, 18.763], [8.157, 7.851, 19.058], [5.276, 0.83, 24.124], [6.923, 6.144, 19.119], [2.617, 6.068, 23.02], [2.888, 9.595, 20.906], [1.17, 9.57, 24.538], [8.135, 6.057, 20.846], [3.979, 6.072, 24.502], [5.611, 3.758, 15.822], [1.171, 6.068, 24.539], [0.568, 9.362, 16.095], [6.424, 6.084, 24.552], [1.174, 2.569, 24.538], [1.584, 6.743, 16.934], [4.029, 4.328, 22.537], [0.027, 7.821, 24.115], [4.025, 0.825, 22.539], [0.026, 4.321, 24.114], [4.219, 4.459, 16.966], [5.673, 7.899, 18.887], [3.982, 2.58, 24.494], [8.103, 2.546, 20.868], [6.863, 2.598, 19.254], [9.549, 7.833, 20.465], [5.893, 1.011, 15.71], [4.243, 0.838, 20.414], [7.3, 9.479, 17.12], [9.52, 4.338, 20.37], [9.272, 0.835, 22.527], [3.159, 9.03, 16.947], [9.276, 7.829, 22.532], [4.029, 7.82, 22.542], [9.229, 9.584, 24.485], [5.276, 4.33, 24.126], [7.862, 6.084, 23.02], [4.737, 4.817, 13.305], [6.747, 7.832, 22.734], [6.425, 2.582, 24.546], [6.422, 9.582, 24.544], [0.203, 9.611, 20.742], [4.206, 4.351, 20.402], [5.602, 0.858, 18.728], [1.498, 0.82, 22.723], [9.23, 6.079, 24.493], [5.531, 4.238, 18.647], [7.86, 2.585, 23.016], [2.615, 9.571, 23.021], [2.933, 0.582, 18.84], [1.641, 9.464, 19.272], [2.855, 5.991, 20.889], [9.274, 4.332, 22.531], [1.503, 7.819, 22.73], [6.747, 4.337, 22.736], [1.499, 4.32, 22.725], [0.095, 2.517, 20.413], [9.233, 2.58, 24.487], [5.278, 7.828, 24.129], [2.615, 2.572, 23.016], [4.676, 7.128, 13.819], [4.984, 0.921, 12.784], [8.855, 8.389, 15.326], [8.054, 4.295, 18.952], [5.402, 9.645, 20.649], [5.55, 2.506, 14.124], [0.305, 7.458, 15.099], [2.66, 7.578, 14.79], [9.572, 0.165, 16.572], [5.43, 8.517, 15.3], [1.57, 2.562, 18.721], [7.536, 2.3, 13.38], [7.114, 7.951, 15.986], [6.952, 6.739, 14.192], [8.172, 0.944, 18.803], [0.369, 7.882, 18.903], [2.014, 2.719, 15.328], [4.315, 0.388, 16.724], [2.885, 7.77, 19.098], [2.899, 2.601, 20.725], [7.125, 6.466, 17.045], [3.258, 2.552, 17.147], [4.695, 8.748, 12.498], [0.671, 2.144, 16.526], [9.523, 5.984, 14.091]]}, "run_times": ["melt and quench of 2 cells with the learned potential PET-MAD, 64 runs (169 atoms): 2,068 to 5,326 s each on 4 vCPUs (AMD EPYC, Intel Xeon).", "r²SCAN relaxation, 127 runs (169 atoms): 461 to 5,617 s each on 16 vCPUs (AMD EPYC, Intel Xeon).", "HSE06 single point, 4 runs (169 atoms): 771 to 1,297 s each on 16 vCPUs (AMD EPYC, Intel Xeon)."]}